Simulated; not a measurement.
{"formula": "Y4ScP5", "space_group": "I4/m", "property": "relaxed structure and formation energy", "method": {"name": "r²SCAN", "program": "dft", "known_error": "On compounds other than oxides and halides in our tests, it missed measured formation enthalpies by 0.06 eV per atom and volumes by 1.6% on average. Its competing phases and elements may have used any of our builds. Put on one zero, their energies agreed within 0.13 meV per atom in nine of ten, but about one magnetic run in fifty ended in another state."}, "notes": ["A learned potential took the relaxation's first steps, and DFT finished it. No distortion of lower symmetry was looked for, except any that an order of spins or orbitals brings, so the crystal may be unstable against one.", "The hull is built from a list of measured and predicted phases of these elements, in the same method. Most of those were relaxed by a learned potential and then loosely by DFT, which in a few left the potential's cell as it was.", "In our tests the cohesive energies of 22 transition metals missed by 0.4 eV per atom on average, and a compound carries its elements' errors in proportion.", "The states at the Fermi level are averaged over about 0.1 eV.", "A label such as P1 counts that element's sites, in the structure's order.", "Our list of phases has no other structure of this formula, so none was compared."], "values": {"formation_energy_eV_per_atom": -1.814, "energy_above_hull_meV_per_atom": 22, "cohesive_energy_eV_per_atom": 5.56, "band_gap_eV": 0.0, "states_at_fermi_level_per_eV_per_atom": 0.08, "unenhanced_sommerfeld_coefficient_mJ_per_K2_per_mol_of_atoms": 0.19, "density_g_per_cm3": 4.16, "volume_Å3_per_atom": 22.16, "magnetic_order": "none", "dimensions_of_bonding": 3, "is_polar": false, "nearest_neighbours_Å": {"Sc–P": 2.73, "Y–P": 2.8}, "neighbours": {"Y": "6 P at 2.80 to 2.86 Å [YP₆ octahedron]", "Sc": "6 P (4 at 2.73 and 2 at 2.81 Å) [ScP₆ octahedron]", "P1": "4 Y at 2.80 Å and 2 Sc at 2.81 Å", "P2": "1 Sc at 2.73 Å and 5 Y (2 at 2.81, 2 at 2.82 and 1 at 2.86 Å)"}, "shortest_distances_of_other_pairs_Å": {"Y–Y": 3.95, "Y–Sc": 3.97}, "lowest_mixture_of_other_formulas": [{"formula": "YP", "space_group": "Fm-3m", "share_of_atoms": 0.8, "formation_energy_eV_per_atom": -1.872, "structure_is_from": "the Materials Project"}, {"formula": "ScP", "space_group": "Fm-3m", "share_of_atoms": 0.2, "formation_energy_eV_per_atom": -1.693, "structure_is_from": "the Materials Project"}], "energy_above_that_mixture_meV_per_atom": 22}, "structure": {"cell": {"a": 8.874, "c": 5.627}, "sites": [["Y", "8h", 0.2005, 0.4018, 0], ["Sc", "2a", 0, 0, 0], ["P", "2b", 0, 0, 0.5], ["P", "8h", 0.0973, 0.7076, 0]], "relaxed_in": "r²SCAN", "before_relaxation": {"source": "a calculated one from the Alexandria database", "space_group": "I4/m", "cell": {"a": 8.864, "c": 5.621}, "sites": [["Y", "8h", 0.2004, 0.402, 0], ["Sc", "2a", 0, 0, 0], ["P", "2b", 0, 0, 0.5], ["P", "8h", 0.0974, 0.7078, 0]]}}, "notes_on_the_results": {"notes": ["Through its 6 P, Y shares edges with 9 Y and 3 Sc, and corners with 5 Y (Y–P–Y 177 to 180°) and 1 Sc. Through its 6 P, Sc shares edges with 12 Y, and corners with 4 Y and 2 Sc (Sc–P–Sc 180°).", "The formation energy is relative to hcp Y (ferromagnetic in r²SCAN, unlike the real metal; the moments lower that metal by about 40 meV per Y atom), hcp Sc (ferromagnetic in r²SCAN, unlike the real metal; the moments lower that metal by about 40 meV per Sc atom) and black P (measured enthalpies usually start from red P or else from white P, which lies higher).", "No lower state came from starting with parallel spins.", "It has no gap, as the valence and conduction bands overlap, by at least 0.62 eV."]}, "run_times": {"relaxation_and_ground_state": ["The learned potential PET-MAD, first guess at the structure, which DFT may not use (10 atoms): 15 s on 4 vCPUs (AMD EPYC).", "r²SCAN single point, 5 runs (10 atoms): from 7 s (45 k-points, spin-polarised) to 12 s (384 k-points) on 4 vCPUs (AMD EPYC), summing to 47 s.", "r²SCAN relaxation (10 atoms, 180 k-points, 4 steps): 9 s on 16 vCPUs (AMD EPYC).", "r²SCAN single point with band energies, 2 runs (10 atoms, 256 k-points): 7 s (bands at 191 k-points) and 8 s (bands at 538 k-points) on 16 vCPUs (AMD EPYC).", "r²SCAN single point with band energies (10 atoms, 256 k-points, bands at 12 k-points): 11 s on 4 vCPUs (AMD EPYC).", "Together these used 11 vCPU-minutes."]}}